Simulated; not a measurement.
{"formula": "Na3Tm2InSe6", "space_group": "C2/m", "property": "point defect", "of": {"defect": "In on Tm's site"}, "method": {"name": "HSE06 supercell at one k-point, with the atoms held where r²SCAN+rVV10 left them after a search in PBEsol, and corrected for its size", "program": "VASP 6.6.1, with our DFT code for the band gap and the permittivities, and pydefect 0.10.1 for the correction"}, "notes": ["Charges from +2 to −2 were calculated, in a supercell of 48 atoms whose images lie 10.8 Å apart. There, at one mean-value k-point, away from Γ, VASP relaxed 16 defect structures with PBEsol, and then, with r²SCAN+rVV10, the best at each charge that the defect held. A relaxation stops, often at its first step in the second functional, once it is predicted to gain under 4 meV more in the first or 8 meV in the second, and that gain is counted. One that runs out of steps may have up to 50 meV left. The size correction (after Kumagai and Oba) uses a static permittivity of 9.2 to 16.6 by axis.", "An electron that might trap itself beside it wasn't sought. Only the nearest neighbours are listed, so longer bonds may be left out.", "The remaining notes are on the crystal's structure and ground state.", "Tm is calculated as trivalent, with its 4f electrons held in the core, so their moment and levels are left out. Its PAW file is pslibrary's, regenerated with an added f projector that was set by agreement with VASP.", "Tm's empty 4f level may really lie below the conduction band, and narrow the gap.", "The gap in r²SCAN+rVV10 is typically 20 to 30% too narrow, by our tests."], "structure": {"cell": {"a": 6.973, "b": 12.076, "c": 7.272, "beta": 108.61}, "sites": [["Na", "2a", 0, 0, 0], ["Na", "4g", 0, 0.3342, 0], ["Tm", "4h", 0, 0.1667, 0.5], ["In", "2d", 0, 0.5, 0.5], ["Se", "4i", 0.247, 0, 0.7281], ["Se", "8j", 0.2409, 0.3353, 0.7289]], "relaxed_in": "r²SCAN+rVV10", "starting_structure": "a calculated one from the Alexandria database"}, "values": {"host_band_gap_eV": 2.21, "stable_charges": [0], "transition_levels": []}, "ground_state": {"method": "r²SCAN+rVV10", "program": "our DFT code", "energy_above_hull_meV_per_atom": 19, "magnetic_order_without_4f_moments": "none"}, "notes_on_the_results": {"notes": ["VASP then ran HSE06 on two of the defect's structures and on the perfect cell, with the atoms held. Those are the states that were stable in r²SCAN or might become so, and the hybrid hasn't tested any other charge. The valence-band top is the perfect cell's highest level, moved by r²SCAN's step from its k-point to the true top, and the gap of 2.2 eV is HSE06's by our DFT code. The 4f electrons of Tm are held in the core, so any band edge, level or trapping that they would bring is left out.", "The defect is neutral at every Fermi level, with no level found in the gap. No positive state was found to be stable in the gap (though the crossing (+2/0) lies only 0.06 eV inside the valence band). No negative state was found to be stable in the gap.", "Counting from the valence-band top, the study from r²SCAN+rVV10's energies, in the same gap, has no level in the gap.", "At a charge of 0, it has 6 Se at 2.79 Å, where Tm had 6 Se at 2.82 Å."], "on_the_method": {"known_error": "This sort of defect wasn't checked systematically, but donors' levels deeper than 0.1 eV were 0.3 eV from measured ones on average, and anion vacancies' 0.5 eV."}}, "run_times": {"this_property": ["Our DFT code, r²SCAN single point, 2 runs (12 atoms): 21 s (32 k-points) and 47 s (135 k-points) on 4 vCPUs (Intel Xeon).", "Our DFT code, r²SCAN single point with band energies (12 atoms, 32 k-points, bands at 84 k-points): 12 s on 16 vCPUs (AMD EPYC).", "Our DFT code, r²SCAN single point with band energies, 3 runs (12 atoms): from 13 s (32 k-points, bands at 11 k-points) to 25 s (84 k-points, bands at 4 k-points) on 4 vCPUs (Intel Xeon), summing to 57 s.", "Our DFT code, HSE06 single point with band energies (12 atoms, 36 k-points, bands at 2 k-points): 97 s on 16 vCPUs (AMD EPYC).", "Our DFT code, r²SCAN DFPT Γ-point phonons, permittivity and Born charges with their ground state (12 atoms, 60 k-points, 320-point k-mesh for the field's response in a reduced basis): 15 min on 16 vCPUs (Intel Xeon).", "pydefect, finite-size charge corrections, 19 runs: 1 to 3 s each on 4 vCPUs (AMD EPYC), summing to 34 s.", "Its runs, timed or not, include those on the perfect crystal, and the semilocal search for the defect's structures."]}}